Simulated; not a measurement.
{"formula": "K4TlCl5", "space_group": "Immm", "property": "relaxed structure and formation energy", "method": {"name": "r²SCAN+rVV10", "program": "our DFT code"}, "notes": ["A learned potential took the relaxation's first steps, and DFT finished it. No distortion of lower symmetry was looked for, except any that an order of spins or orbitals brings, so the crystal may be unstable against one.", "The values with spin–orbit coupling rest on a further run, with no atom moved. All the others leave it out. In our tests on six compounds, our DFT code and VASP differed by 0.01 eV per atom on average in the coupling's effect on the formation energy.", "The hull is built from a list of measured and predicted phases of these elements, in the same method. Most of those were relaxed by a learned potential and then loosely by DFT, which in a few left the potential's cell as it was.", "Without spin–orbit coupling, which lowers free atoms of Tl, Pb, Bi and Po, the cohesive energy is too high.", "A label such as K1 counts that element's sites, in the structure's order.", "The formation energy is relative to bcc K, hcp Tl and Cl₂ molecules.", "Without spin–orbit coupling, the gap in r²SCAN+rVV10 of a halide of Tl or Pb is typically about 10% too narrow.", "With spin–orbit coupling a gap in r²SCAN+rVV10 is usually too narrow, so it needn't be nearer the real one than the gap without."], "structure": {"cell": {"a": 4.417, "b": 6.261, "c": 22.201}, "sites": [["K", "4i", 0, 0, 0.2019], ["K", "4i", 0, 0, 0.4002], ["Tl", "2a", 0, 0, 0], ["Cl", "2d", 0.5, 0, 0.5], ["Cl", "4j", 0.5, 0, 0.1039], ["Cl", "4j", 0.5, 0, 0.301]], "relaxed_in": "r²SCAN+rVV10", "before_relaxation": {"source": "a calculated one from the Alexandria database", "space_group": "Immm", "cell": {"a": 4.527, "b": 6.405, "c": 22.671}, "sites": [["K", "4i", 0, 0, 0.2013], ["K", "4i", 0, 0, 0.3999], ["Tl", "2a", 0, 0, 0], ["Cl", "2d", 0.5, 0, 0.5], ["Cl", "4j", 0.5, 0, 0.1031], ["Cl", "4j", 0.5, 0, 0.3005]]}}, "values": {"formation_energy_eV_per_atom": -2.066, "energy_above_hull_meV_per_atom": 8, "cohesive_energy_eV_per_atom": 3.33, "band_gap_eV": 4.27, "gap_is_direct": false, "least_direct_gap_eV": 4.29, "density_g_per_cm3": 2.91, "volume_Å3_per_atom": 30.7, "magnetic_order": "none", "formation_energy_with_spin_orbit_eV_per_atom": -2.048, "band_gap_with_spin_orbit_eV": 3.81, "least_direct_gap_with_spin_orbit_eV": 3.86, "dimensions_of_bonding": 3, "is_polar": false, "nearest_neighbours_Å": {"K–Cl": 3.1, "Tl–Cl": 3.13}, "neighbours": {"K1": "6 Cl (2 at 3.10, 2 at 3.12 and 2 at 3.13 Å) [KCl₆ octahedron]", "K2": "6 Cl (2 at 3.12 and 4 at 3.13 Å) [KCl₆ octahedron]", "Tl": "6 Cl (2 at 3.13 and 4 at 3.19 Å) [TlCl₆ octahedron]", "Cl1": "4 K at 3.13 Å and 2 Tl at 3.13 Å", "Cl2": "4 K (2 at 3.10 and 2 at 3.13 Å) and 2 Tl at 3.19 Å", "Cl3": "6 K (4 at 3.12 and 2 at 3.13 Å)"}, "lowest_mixture_of_other_formulas": [{"formula": "KCl", "space_group": "Fm-3m", "share_of_atoms": 0.8, "formation_energy_eV_per_atom": -2.288, "structure_is_from": "the Materials Project"}, {"formula": "TlCl", "space_group": "Pm-3m", "share_of_atoms": 0.2, "formation_energy_eV_per_atom": -1.214, "structure_is_from": "the Materials Project"}], "energy_above_that_mixture_meV_per_atom": 8}, "notes_on_the_results": {"notes": ["Through its 6 Cl, Tl shares edges with 2 Tl, and corners with 2 Tl (Tl–Cl–Tl 180°). That count leaves out K.", "Another structure of this formula, one from Alexandria in space group I4/m, is level with the crystal, and has nearly the same volume.", "No moments survive from a start with parallel spins.", "The band gap is indirect, from a point near k = (0.27, 0.5, 0.33) to the zone-boundary point k = (0, 0.5, 0.5). The least direct gap lies at the zone-boundary point k = (0.5, 0.5, 0). Here k is in the reciprocal axes of the conventional cell."], "on_the_method": {"known_error": "On compounds with a large volume per atom in our tests, it missed measured formation enthalpies by 0.06 eV per atom and volumes by 1.7% on average. Its competing phases and elements may have used any of our builds. Put on one zero, their energies agreed within 0.13 meV per atom in nine of ten, but about one magnetic run in fifty ended in another state."}}, "run_times": {"relaxation_and_ground_state": ["The learned potential PET-MAD, first guess at the structure, which DFT may not use (10 atoms): 20 s on 4 vCPUs (AMD EPYC).", "Our DFT code, r²SCAN+rVV10 single point, 2 runs (10 atoms, 25 k-points): 6 s and 10 s (spin-polarised) on 4 vCPUs (Intel Xeon).", "Our DFT code, r²SCAN+rVV10 relaxation (10 atoms, 25 k-points, 6 steps): 10 s on 4 vCPUs (Intel Xeon).", "Our DFT code, r²SCAN+rVV10 relaxation (10 atoms, 120 k-points, 2 steps): 12 s on 16 vCPUs (Intel Xeon).", "Our DFT code, r²SCAN+rVV10 single point with band energies (10 atoms, 25 k-points, bands at 53 k-points): 7 s on 16 vCPUs (Intel Xeon).", "Our DFT code, r²SCAN+rVV10 single point with band energies (10 atoms, 25 k-points, bands at 31 k-points): 11 s on 4 vCPUs (Intel Xeon).", "Our DFT code, r²SCAN+rVV10+SOC single point with band energies, 2 runs (10 atoms, 25 k-points): 5 s (with a search for the band edges over many further k-points) and 6 s (bands at 11 k-points) on 16 vCPUs.", "Together these used 12 vCPU-minutes."]}}